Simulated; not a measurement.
{"formula": "Cs2Rb3NpO6", "space_group": "C2/m", "property": "Mössbauer parameters", "of": {"nucleus": "237Np"}, "method": {"name": "r²SCAN", "program": "dft", "known_error": "In our tests its isomer shifts missed 6 measured ones by 6 mm/s on average, of a range of 92."}, "notes": ["The parameters are for atoms at rest. They are calculated with harder PAW data than usual. Velocities are for the γ ray of 59.54 keV. The coupling is eQVzz, for the ground level's tabulated quadrupole moment Q of +3886 mb (Stone, IAEA, INDC(NDS)-0833, 2021).", "The isomer shift is against NpAl₂, from the density at the nucleus by a straight line that is fitted to the measured shifts of 6 sites. So few sites, of which only one is in a metal, make the known error itself unsure. The one of Np(VI) was missed by 16 mm/s when it was left out of the fit. We haven't compared this nucleus's calculated couplings with measured ones.", "Spin–orbit coupling is left out, which can move the gradients at and beside Np. In our tests it moved some heavy elements' by next to nothing, and Bi's in Bi₂Se₃ by over half.", "The remaining notes are on the crystal's structure and ground state.", "Where empty 5f levels set the gap, that in r²SCAN can be far narrower than a hybrid functional's, and we haven't tested it against measurement.", "With spin–orbit coupling a gap in r²SCAN is usually too narrow, so it needn't be nearer the real one than the gap without."], "structure": {"cell": {"a": 7.081, "b": 12.206, "c": 6.617, "beta": 111.56}, "sites": [["Cs", "4g", 0, 0.1672, 0], ["Rb", "2c", 0, 0, 0.5], ["Rb", "4h", 0, 0.3399, 0.5], ["Np", "2b", 0, 0.5, 0], ["O", "4i", 0.3292, 0, 0.188], ["O", "8j", 0.1814, 0.3828, 0.1957]], "relaxed_in": "r²SCAN", "starting_structure": "a calculated one from the Alexandria database"}, "values": {"sites": {"Np": {"isomer_shift_mm_per_s": -80, "quadrupole_coupling_mm_per_s": -11.14, "Vzz_1e21_V_per_m2": -5.69, "asymmetry": 0.08, "Vzz_axis": "at 64° to its shortest bond (to O)"}}}, "ground_state": {"method": "r²SCAN", "program": "dft", "energy_above_hull_meV_per_atom": 13, "magnetic_order": "none"}, "run_times": {"this_property": ["r²SCAN single point with electric field gradients (12 atoms, 135 k-points, 800 eV cutoff): 43 s on 4 vCPUs (AMD EPYC)."]}}